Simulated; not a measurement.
{"layers_of": "acac", "formula": "C5H7O2", "series": "Only the coverage changes.", "abbreviations": {"acac": "acetylacetonate, C5H7O2"}, "face": "CoSi₂(110)", "about": "Part of a network of reactions for the thermal atomic layer deposition of CoSi2 on itself. The slab was cut from the crystal at rev-vdW-DF2's lattice (a = 5.349 Å), and is 7.6 Å thick, with its lowest 60% of atoms held and Co and Si outermost. In rev-vdW-DF2 its surface energy is 16% above that of the lowest face that was tried, (111), at chemical potentials midway between those of the film's equilibria with its two neighbouring solids. In rev-vdW-DF2's tests of this slab with Cl, CO and an adatom, a finer k-mesh than the energies' moved an energy of adsorption by up to 0.03 eV (1.8%), a wider cell (where the site was the same) by 0.02 eV (1.3%), and more held layers by 0.03 eV (1.8%), where the percentages are of those energies' mean size.", "method": "Plane-wave PAW DFT in our DFT code. rev-vdW-DF2 made the structures and vibrations, from starts that learned potentials proposed, and r²SCAN+rVV10, optB88-vdW and RPBE are single points on those structures. optB88-vdW is close kin to rev-vdW-DF2, so their agreement shows little. RPBE has no dispersion, so it binds large fragments too weakly, to the slab and to each other. A star marks what is adsorbed. Energies are electronic, with no zero-point energy unless they say so. PET-MAD ran with D3 dispersion. The slab is Co30Si60, with its lowest 54 atoms held, in a cell of 1.21 nm² by 30 Å, with a dipole correction. Its k-mesh is 2×2 shifted for structures and 3×3 shifted for energies, which are extrapolated from a Gaussian smearing of 0.2 eV. Each energy had a search for lower electronic states. rev-vdW-DF2's also tested for a magnet, and the other methods have spin only where it found one. Each layer is the lowest that was found with every copy whole and touching the slab, and with no atom of the slab over about 1.8 Å from its site. It has to repeat with the cell, so an order that doesn't fit is missed. Copies may not come within bonding distance, of about 1.25 single bonds, except by metal, Si or B atoms, or as bare P. Nothing here tests a layer against breaking up, or against a compound of the film. The cell holds only a few copies, and some counts can't pack evenly in it. So where the binding jumps, and by how much, depends on the cell as well as on the ligand. ", "known_errors": ["Against 9 binding energies of H, O and small molecules on Ru, Rh and Ir, derived from measurements, the mean absolute error was 0.33 eV (29% of the mean size) in rev-vdW-DF2, 0.49 (43%) in r²SCAN+rVV10, 0.33 (29%) in optB88-vdW and 0.29 (25%) in RPBE. In rev-vdW-DF2, all of them were too strong. RPBE's error is mostly that of NH₃ and two alkanes, which it binds too weakly or not at all. In rev-vdW-DF2, 7 differences between them of over 0.2 eV (0.61 on average) were 25% off, and 100% had the right sign. So rev-vdW-DF2 missed our pass mark (0.2 eV and 25%, with differences under 50% off and 85% right in sign). Trends between faces are barely tested. No measured case had a halogen, a precursor or a large ligand, or was on Mo or a compound.", "Against the 7 densest layers seen in vacuum on Ru and Rh, the mean absolute error was 0.10 of a layer (17% of the mean size) in rev-vdW-DF2, 0.14 (23%) in r²SCAN+rVV10, 0.10 (17%) in optB88-vdW and 0.08 (14%) in RPBE. Ours end where one more molecule binds by under 30 kT, partly at assumed temperatures, and Cl's and Br's were 56% and 31% too dense in rev-vdW-DF2, though slow sticking may limit the measured ones. Against 2 measured falls of binding with coverage on Ru, the mean absolute error was 0.18 eV (41% of the mean size) in rev-vdW-DF2, 0.15 (34%) in r²SCAN+rVV10, 0.18 (40%) in optB88-vdW and 0.07 (16%) in RPBE. So rev-vdW-DF2 met our pass mark (20% in the layers, and 0.2 eV and 50% in the falls). No measured case was of a large ligand, or on Mo or a compound.", "For 42 random fragments and faces, a search twice as long from another seed differed by 0.010 eV a copy on average over 216 counts (4% of their mean change with coverage), and 0.24 at worst, where no atom of the slab had moved by over 0.8 Å. Where one had, it was 0.037 eV a copy on average over 69 counts (11% of their mean change with coverage), and 0.23 at worst.", "In 54 random cases with no spin in the narrower cells, VASP's r²SCAN+rVV10 gave the changes in a copy's mean energy with coverage within 0.011 eV of this program's on average (2.4% of their mean size), and 0.05 eV at worst."], "search": "At each count the learned potential PET-MAD began 48 to 96 relaxations, of ordered and random arrangements and of changes to the lowest. Another learned potential also ranked the lowest, with short anneals. DFT relaxed up to 5 of each count, and a lower one may exist.", "reaction": "5 CH4(g) + 2 H2O(g) → acac* + 8.5 H2(g)", "how_to_read": "A further copy's energy is the mean for those added since the row before. Structures have z from the clean slab's highest atom, and leave out H. Distances between copies leave out H.", "clean_face_in_rev-vdW-DF2": {"sides_Å": [[11.35, 0.0], [-3.78, 10.7]], "repeats_of_its_smallest_cell": 6, "work_function_eV": 5.09, "highest_atoms_Å": "Co 0.63 6.24 -1.92; Co 5.67 8.02 -1.92; Co 1.89 2.67 -1.93; Co 6.94 4.46 -1.93; Co -0.63 9.81 -1.93; Co 8.20 0.89 -1.92; Si 1.27 8.47 -1.87; Si 6.31 10.26 -1.87; Si 2.53 4.91 -1.87; Si 7.57 6.69 -1.87; Si 3.79 1.34 -1.87; Si 8.84 3.12 -1.87; Si -1.27 7.58 -1.87; Si 3.77 9.36 -1.87; Si -0.01 4.01 -1.87; Si 5.03 5.79 -1.87; Si 1.25 0.44 -1.87; Si 6.29 2.23 -1.87; Co -2.52 7.13 0.00; Co 2.52 8.92 0.00; Co -1.26 3.57 0.00; Co 3.78 5.35 0.00; Co 0.00 0.00 0.00; Co 5.04 1.78 0.00; Si -0.63 5.80 -0.04; Si 4.41 7.58 -0.04; Si 0.64 2.23 -0.03; Si 5.68 4.01 -0.04; Si -1.88 9.37 -0.03; Si 6.94 0.45 -0.04; Si 1.89 6.68 -0.04; Si 6.93 8.47 -0.04; Si 3.15 3.12 -0.03; Si 8.19 4.90 -0.03; Si 0.62 10.25 -0.03; Si 9.45 1.33 -0.04"}, "layers": [{"copies": 1, "per_nm²": 0.8, "each_further_copy_eV": {"rev-vdW-DF2": 3.56, "r²SCAN+rVV10": 3.98, "optB88-vdW": 3.37, "RPBE": 5.87, "range": "2.50 eV, 60% of their mean size (0.61 eV without RPBE)", "signs": "agree"}, "in_rev-vdW-DF2": {"copies_by_their_bonds": {"C to 1 Co (×2); C to 1 Si; O to 1 Si (×2)": 1}, "bonds_to_the_slab_Å": {"C–Co": "2.23 to 2.26", "C–Si": "1.94", "O–Si": "1.70 to 1.72"}, "mean_bader_charge_e": -2.19, "work_function_eV": 4.6, "largest_move_of_a_slab_atom_Å": 0.4, "structure_Å": "C 2.98 7.54 3.02; C 3.57 8.50 2.01; O 4.78 8.06 1.49; C 3.14 9.83 1.99; C 3.75 11.18 1.64; C 3.39 12.23 2.68; O 5.16 11.20 1.42"}}, {"copies": 2, "per_nm²": 1.6, "each_further_copy_eV": {"rev-vdW-DF2": 3.53, "r²SCAN+rVV10": 3.79, "optB88-vdW": 3.4, "RPBE": 6.15, "range": "2.75 eV, 65% of their mean size (0.39 eV without RPBE)", "signs": "agree"}, "mean_of_all_copies_eV": {"rev-vdW-DF2": 3.55, "r²SCAN+rVV10": 3.88, "optB88-vdW": 3.39, "RPBE": 6.01}, "in_rev-vdW-DF2": {"copies_by_their_bonds": {"C to 1 Co; C to 1 Si (×2); O to 1 Si (×2)": 2}, "bonds_to_the_slab_Å": {"C–Co": "2.03 to 2.09", "C–Si": "1.95 to 1.97", "O–Si": "1.69 to 1.70"}, "to_the_nearest_other_copy_Å": "3.52", "mean_bader_charge_e": -2.73, "work_function_eV": 4.44, "largest_move_of_a_slab_atom_Å": 0.32, "structure_Å": "C 1.59 6.40 2.96; C 1.02 6.93 1.65; O -0.30 6.41 1.48; C 1.16 8.45 1.49; C 0.08 9.53 1.63; C 0.17 10.32 2.93; O -1.28 9.11 1.45; C 6.63 8.05 2.86; C 5.99 8.67 1.62; O 4.68 8.13 1.45; C 6.15 10.18 1.52; C 5.08 11.28 1.59; C 5.20 12.13 2.85; O 3.72 10.87 1.44"}}, {"copies": 3, "per_nm²": 2.5, "each_further_copy_eV": {"rev-vdW-DF2": 4.78, "r²SCAN+rVV10": 5.12, "optB88-vdW": 4.68, "RPBE": 7.65, "range": "2.97 eV, 53% of their mean size (0.44 eV without RPBE)", "signs": "agree"}, "mean_of_all_copies_eV": {"rev-vdW-DF2": 3.96, "r²SCAN+rVV10": 4.3, "optB88-vdW": 3.82, "RPBE": 6.56}, "in_rev-vdW-DF2": {"copies_by_their_bonds": {"C to 1 Co and 1 Si (×2); C to 1 Si; O to 1 Co and 1 Si; O to 1 Si": 1, "C to 1 Co; C to 1 Co and 1 Si; C to 1 Si; O to 1 Si (×2)": 1, "C to 1 Co; C to 1 Si; O to 1 Si (×2)": 1}, "bonds_to_the_slab_Å": {"C–Co": "2.04 to 2.24", "C–Si": "1.92 to 2.36", "O–Co": "2.03", "O–Si": "1.69 to 1.77"}, "to_the_nearest_other_copy_Å": "2.98 to 2.99", "mean_bader_charge_e": -2.25, "work_function_eV": 3.94, "largest_move_of_a_slab_atom_Å": 0.51, "structure_Å": "C 5.64 4.84 2.91; C 5.93 5.41 1.52; O 4.82 6.33 1.27; C 7.33 6.03 1.50; C 7.63 7.42 1.88; C 8.54 7.67 3.05; O 6.56 8.34 1.84; C 12.88 0.87 2.81; C 11.74 1.27 1.92; O 11.87 2.66 1.58; C 10.49 0.61 1.95; C 9.16 1.27 1.63; C 8.74 2.32 2.64; O 8.13 0.26 1.51; C 1.89 10.35 3.10; C 1.40 9.35 2.09; O 0.22 9.74 1.48; C 1.89 8.05 2.06; C 1.23 6.73 1.71; C 1.56 5.66 2.74; O -0.19 6.83 1.55"}}, {"copies": 4, "per_nm²": 3.3, "each_further_copy_eV": {"rev-vdW-DF2": 5.36, "r²SCAN+rVV10": 5.84, "optB88-vdW": 4.94, "RPBE": 7.81, "range": "2.87 eV, 48% of their mean size (0.90 eV without RPBE)", "signs": "agree"}, "mean_of_all_copies_eV": {"rev-vdW-DF2": 4.31, "r²SCAN+rVV10": 4.68, "optB88-vdW": 4.1, "RPBE": 6.87}, "in_rev-vdW-DF2": {"copies_by_their_bonds": {"C to 1 Co; C to 1 Si (×2); O to 1 Si (×2)": 2, "O to 1 Co; O to 1 Si": 1, "O to 1 Co and 1 Si; O to 1 Si": 1}, "bonds_to_the_slab_Å": {"C–Co": "2.02 to 2.06", "C–Si": "1.96 to 1.99", "O–Co": "1.98 to 2.12", "O–Si": "1.69 to 1.82"}, "to_the_nearest_other_copy_Å": "2.97 to 3.17", "mean_bader_charge_e": -1.91, "work_function_eV": 3.06, "largest_move_of_a_slab_atom_Å": 0.38, "structure_Å": "C 0.99 11.73 4.32; C 0.71 11.67 2.84; O 1.39 12.43 2.09; C -0.30 10.85 2.24; C -0.97 9.72 2.67; C -1.03 9.18 4.06; O -1.69 9.05 1.79; C 7.75 4.53 2.95; C 7.22 5.10 1.65; O 5.88 4.66 1.47; C 7.46 6.59 1.48; C 6.41 7.70 1.62; C 6.56 8.45 2.94; O 5.04 7.30 1.49; C 2.42 3.07 3.17; C 2.12 3.36 1.71; O 0.82 2.82 1.44; C 2.28 4.87 1.44; C 1.16 5.90 1.70; C 1.13 6.41 3.13; O -0.18 5.49 1.42; C 2.92 9.07 3.29; C 3.60 10.22 2.67; O 3.61 10.18 1.34; C 4.31 11.16 3.40; C 5.34 11.96 2.89; C 6.26 12.74 3.77; O 5.65 11.93 1.64"}}, {"copies": 5, "per_nm²": 4.1, "mean_of_all_copies_eV": {"rev-vdW-DF2": 4.7, "r²SCAN+rVV10": 5.25, "optB88-vdW": 4.39, "RPBE": 6.9}, "in_rev-vdW-DF2": {"copies_by_their_bonds": {"O to 1 Si": 2, "O to 1 Co; O to 1 Si": 2, "O to 1 Co and 1 Si; O to 1 Si": 1}, "bonds_to_the_slab_Å": {"O–Co": "2.02 to 2.03", "O–Si": "1.72 to 1.83"}, "to_the_nearest_other_copy_Å": "3.05 to 3.12", "mean_bader_charge_e": -0.89, "work_function_eV": 3.98, "largest_move_of_a_slab_atom_Å": 0.86, "structure_Å": "C 4.90 7.63 5.89; C 4.68 6.54 4.86; O 4.55 5.37 5.26; C 4.66 6.79 3.43; C 4.82 7.95 2.73; C 4.90 9.36 3.20; O 5.01 7.87 1.39; C -1.01 4.16 4.36; C -0.62 4.14 2.90; O -1.36 3.44 2.14; C 0.45 4.88 2.34; C 1.12 5.99 2.82; C 1.13 6.47 4.24; O 1.80 6.75 1.98; C 0.20 0.69 4.36; C 0.64 0.68 2.92; O -0.02 -0.08 2.13; C 1.66 1.48 2.36; C 2.43 2.53 2.82; C 2.63 2.98 4.23; O 3.16 3.18 1.92; C 0.82 9.69 6.75; C -0.51 9.52 6.04; O -1.52 9.29 6.72; C -0.65 9.61 4.59; C 0.25 9.75 3.57; C 1.74 9.83 3.63; O -0.27 9.76 2.34; C 8.38 7.14 3.30; C 7.80 5.94 2.64; O 7.86 5.96 1.32; C 7.24 4.86 3.32; C 6.51 3.85 2.69; C 6.20 2.56 3.35; O 6.10 4.06 1.48"}}, {"copies": 6, "per_nm²": 4.9, "mean_of_all_copies_eV": {"rev-vdW-DF2": 4.95, "r²SCAN+rVV10": 5.43, "optB88-vdW": 4.67, "RPBE": 7.45}, "in_rev-vdW-DF2": {"copies_by_their_bonds": {"O to 1 Si": 2, "O to 1 Co; O to 1 Si": 2, "O to 1 Co and 1 Si": 1, "C to 1 Si; O to 1 Co; O to 1 Si": 1}, "bonds_to_the_slab_Å": {"C–Si": "2.18", "O–Co": "1.94 to 2.18", "O–Si": "1.76 to 1.82"}, "to_the_nearest_other_copy_Å": "2.72 to 3.00", "mean_bader_charge_e": -0.83, "work_function_eV": 3.88, "largest_move_of_a_slab_atom_Å": 0.24, "structure_Å": "C -1.33 9.15 6.03; C -2.05 8.34 4.96; O -2.83 7.46 5.38; C -1.90 8.53 3.52; C -1.10 9.42 2.88; C -0.09 10.30 3.54; O -1.09 9.60 1.55; C 5.02 6.93 5.93; C 4.11 6.40 4.83; O 3.11 5.75 5.20; C 4.33 6.60 3.40; C 5.19 7.49 2.82; C 6.19 8.31 3.54; O 5.23 7.70 1.50; C -0.12 5.48 5.93; C -0.78 4.43 5.07; O -1.32 3.46 5.63; C -0.80 4.46 3.61; C -0.18 5.29 2.73; C 0.60 6.52 2.99; O -0.19 4.94 1.41; C 5.31 2.78 4.22; C 5.69 2.60 2.78; O 4.99 1.80 2.08; C 6.74 3.31 2.15; C 7.43 4.42 2.59; C 7.40 4.99 3.96; O 8.18 5.07 1.72; C 0.33 0.78 4.13; C 0.58 0.78 2.65; O -0.02 -0.08 1.96; C 1.46 1.70 1.93; C 2.11 2.82 2.51; C 2.05 3.25 3.92; O 2.88 3.51 1.73; C 6.70 -1.21 4.27; C 6.97 -1.12 2.79; O 6.24 -1.84 2.04; C 7.95 -0.29 2.19; C 8.53 0.86 2.68; C 8.42 1.32 4.09; O 9.22 1.63 1.86"}}, {"copies": 7, "per_nm²": 5.8, "mean_of_all_copies_eV": {"rev-vdW-DF2": 5.5, "r²SCAN+rVV10": 6.03, "optB88-vdW": 5.21, "RPBE": 8.09}, "in_rev-vdW-DF2": {"copies_by_their_bonds": {"O to 1 Si": 3, "O to 1 Co (×2)": 1, "O to 1 Co and 1 Si": 1, "C to 1 Si; O to 1 Co; O to 1 Si": 1, "C to 1 Si (×2); O to 1 Co and 1 Si; O to 1 Si": 1}, "bonds_to_the_slab_Å": {"C–Si": "1.98 to 2.13", "O–Co": "1.97 to 2.10", "O–Si": "1.72 to 1.84"}, "to_the_nearest_other_copy_Å": "2.48 to 2.76", "mean_bader_charge_e": -1.0, "work_function_eV": 4.39, "largest_move_of_a_slab_atom_Å": 1.44, "structure_Å": "C -0.67 8.58 7.15; C -1.57 8.12 6.02; O -2.44 7.25 6.24; C -1.47 8.64 4.67; C -0.66 9.58 4.12; C 0.30 10.45 4.85; O -0.66 9.85 2.79; C -0.04 3.45 4.29; C 0.24 3.60 2.82; O -0.74 3.44 2.01; C 1.47 4.03 2.31; C 2.62 4.51 2.95; C 2.74 4.64 4.45; O 3.61 4.95 2.24; C -0.69 -1.23 3.53; C 0.39 -0.29 3.20; O 0.84 -0.46 1.91; C 0.99 0.63 4.00; C 0.92 0.72 5.46; C 0.00 -0.12 6.31; O 1.70 1.50 6.03; C 8.02 1.28 6.02; C 7.39 0.14 5.24; O 6.86 -0.76 5.92; C 7.24 0.05 3.79; C 8.00 0.48 2.74; C 9.22 1.28 2.88; O 7.74 0.14 1.47; C 5.23 7.59 6.82; C 5.27 6.89 5.48; O 5.73 5.73 5.43; C 4.71 7.58 4.33; C 5.02 7.29 3.02; C 6.17 6.46 2.66; O 4.37 7.87 2.00; C 5.10 2.73 3.94; C 5.48 2.44 2.53; O 4.79 1.59 1.91; C 6.52 3.15 1.79; C 7.46 4.03 2.44; C 7.73 4.07 3.89; O 8.19 4.78 1.68; C 1.72 7.80 3.65; C 1.35 8.24 2.29; O 1.68 9.40 1.85; C 0.69 7.39 1.36; C -0.61 6.71 1.65; C -0.76 6.10 3.00; O -1.74 7.75 1.61"}}], "denser_layers": "The search stopped once further copies bound over 3.5 eV more weakly than a lone one on PET-MAD. Beyond 6 in the cell further copies bind over 3.5 eV more weakly than a lone one in rev-vdW-DF2, so those rows are forced packings. A real layer may saturate well before that, or take up more by rebuilding the face further.", "lower_structures": ["In rev-vdW-DF2, with 7 in the cell, a start in which a copy rose out of contact with the slab ended 2.14 eV a cell lower, so that layer is at best metastable."], "whether_the_methods_agree_on_further_copies": {"margin_eV": 0.05, "on_each_member's_sign": {"agree": 4, "disagree": 0}, "on_each_pair's_order": {"agree": 5, "disagree": 1}}, "doubts": ["Some of these results are doubtful; see the notes after them."], "notes_on_the_results": {"doubts": ["With 5, 7 in the cell, atoms of the slab move by up to 1.4 Å, which the listed structures don't show. So those energies include a lifting of atoms or a rebuilding of the face, which wasn't searched for itself. They can lie several eV a cell above the lowest, so no further copy's energy is listed between such a row and the next."]}, "run_times": ["a search for a fragment's layers with the learned potential PET-MAD (202 atoms): 9,033 s on 16 vCPUs (Intel Xeon).", "anneals by molecular dynamics, and relaxations with a learned potential, and not DFT, 7 runs (104 to 188 atoms): 96 to 141 s each on one shared H100.", "relaxations with a learned potential, and not DFT, 7 runs (104 to 188 atoms): 2 to 6 s each on one shared H100.", "rev-vdW-DF2 relaxation of a slab in our DFT code, 29 runs (90 to 188 atoms): 25 to 1,942 s each on 16 vCPUs (AMD EPYC, Intel Xeon).", "rev-vdW-DF2 single point on a slab in our DFT code, with a search for lower electronic states, 9 runs (90 to 188 atoms): 50 to 910 s each on 16 vCPUs (AMD EPYC, Intel Xeon).", "r²SCAN+rVV10 single point on a slab in our DFT code, with a search for lower electronic states, 8 runs (90 to 188 atoms): 190 to 1,438 s each on 16 vCPUs (AMD EPYC, Intel Xeon).", "optB88-vdW single point on a slab in our DFT code, with a search for lower electronic states, 8 runs (90 to 188 atoms): 70 to 367 s each on 16 vCPUs (AMD EPYC, Intel Xeon).", "RPBE single point on a slab in our DFT code, with a search for lower electronic states, 8 runs (90 to 188 atoms): 36 to 162 s each on 16 vCPUs (AMD EPYC, Intel Xeon)."]}